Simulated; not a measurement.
{"formula": "La4Ni2Rh", "space_group": "Fdd2", "property": "relaxed structure and formation energy", "method": {"name": "r²SCAN", "program": "dft", "known_error": "On alloys and other crystals with few anions or none in our tests, it missed measured formation enthalpies by 0.05 eV per atom and volumes by 1.5% on average. Its competing phases and elements may have used any of our builds. Put on one zero, their energies agreed within 0.13 meV per atom in nine of ten, but about one magnetic run in fifty ended in another state."}, "notes": ["The hull is built from a list of measured and predicted phases of these elements, in the same method. Most of those were relaxed by a learned potential and then loosely by DFT, which in a few left the potential's cell as it was.", "In our tests the cohesive energies of 22 transition metals missed by 0.4 eV per atom on average, and a compound carries its elements' errors in proportion.", "The states at the Fermi level are averaged over about 0.1 eV.", "A label such as La1 counts that element's sites, in the structure's order.", "The formation energy is relative to double hcp La, ferromagnetic fcc Ni and fcc Rh.", "Our list of phases has no other structure of this formula, so none was compared."], "values": {"formation_energy_eV_per_atom": -0.385, "energy_above_hull_meV_per_atom": 29, "cohesive_energy_eV_per_atom": 4.74, "band_gap_eV": 0.0, "states_at_fermi_level_per_eV_per_atom": 0.94, "unenhanced_sommerfeld_coefficient_mJ_per_K2_per_mol_of_atoms": 2.23, "density_g_per_cm3": 7.24, "volume_Å3_per_atom": 25.41, "magnetic_order": "none", "dimensions_of_bonding": 3, "is_polar": true, "nearest_neighbours_Å": {"La–Ni": 2.77, "La–Rh": 2.81}, "neighbours": {"La1": "4 Ni (2 at 2.83 to 2.84 and 2 at 3.25 to 3.34 Å), 2 Rh at 2.84 and 3.34 Å and 5 La at 3.63 to 3.82 Å", "La2": "4 Ni (2 at 2.77 to 2.84 and 2 at 3.49 to 3.61 Å), 2 Rh at 2.81 and 3.44 Å and 10 La at 3.62 to 4.14 Å", "Ni": "7 La (4 at 2.77 to 2.84 and 3 at 3.25 to 3.49 Å)", "Rh": "8 La (4 at 2.81 to 2.84 and 4 at 3.34 to 3.44 Å)"}, "lowest_mixture_of_other_formulas": [{"formula": "LaNi", "space_group": "Cmcm", "share_of_atoms": 0.571, "formation_energy_eV_per_atom": -0.264, "structure_is_from": "the Materials Project"}, {"formula": "La7Rh3", "space_group": "P6_3mc", "share_of_atoms": 0.238, "formation_energy_eV_per_atom": -0.572, "structure_is_from": "the Materials Project"}, {"formula": "La5Rh3", "space_group": "P-1", "share_of_atoms": 0.191, "formation_energy_eV_per_atom": -0.67, "structure_is_from": "Alexandria"}], "energy_above_that_mixture_meV_per_atom": 29}, "structure": {"cell": {"a": 12.398, "b": 12.894, "c": 8.902}, "sites": [["La", "16b", 0.0657, 0.1274, 0], ["La", "16b", 0.1199, 0.4196, 0.8575], ["Ni", "16b", 0.0668, 0.1924, 0.3033], ["Rh", "8a", 0, 0, 0.686]], "relaxed_in": "r²SCAN", "before_relaxation": {"source": "a calculated one from the Alexandria database", "space_group": "Fdd2", "cell": {"a": 12.547, "b": 12.78, "c": 8.952}, "sites": [["La", "16b", 0.0673, 0.1258, 0], ["La", "16b", 0.1217, 0.4255, 0.8614], ["Ni", "16b", 0.0661, 0.1886, 0.3056], ["Rh", "8a", 0, 0, 0.6847]]}}, "notes_on_the_results": {"notes": ["DFT reaches this structure both by itself and after a learned potential has taken the relaxation's first steps. No distortion of lower symmetry was looked for, except any that an order of spins or orbitals brings, so the crystal may be unstable against one.", "The relaxed crystal is itself among the listed phases, one from Alexandria.", "No lower state came from starting with parallel or opposed spins."]}, "run_times": {"relaxation_and_ground_state": ["The learned potential PET-OMat, first guess at the structure, which DFT may not use (14 atoms): 11 s on 4 vCPUs (AMD EPYC).", "r²SCAN single point, 3 runs (14 atoms): from 29 s (105 k-points, light settings) to 35 s (3×3×3 k-mesh, spin-polarised) on 4 vCPUs (AMD EPYC), summing to 97 s.", "r²SCAN single point, 18 runs (14 atoms, 105 k-points, spin-polarised, light settings): 15 to 44 s each on 16 vCPUs (AMD EPYC), summing to 7.4 min.", "r²SCAN relaxation, 4 runs (14 atoms): from 12 s (45 k-points, 4 steps) to 53 s (105 k-points, 10 steps) on 16 vCPUs (AMD EPYC), summing to 2.5 min.", "r²SCAN single point with band energies (14 atoms, 5×5×5 k-mesh, bands at 111 k-points): 45 s on 16 vCPUs (AMD EPYC).", "Together these used 3.0 vCPU-hours."]}}